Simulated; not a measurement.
{"material": "amorphous Ge₂₆Si₇Te₆₇", "family": "selector and phase-change alloys", "design": {"base": "Te", "second": "Ge", "second_percent": 26, "third": "Si", "third_percent": 7, "fourth": null, "fourth_percent": 0}, "nominal_atomic_percent": {"Ge": 26.0, "Si": 7.0, "Te": 67.0}, "method": "One cell of this glass, which learned potentials quenched from the melt and DFT then relaxed. One cell's values scatter about the glass's. The melts were cooled under a load, which was chosen to bring six trial glasses near their measured densities. So fast a quench leaves more disorder than a real glass has, and the composition may really crystallise or unmix. VASP then calculated the cells in r²SCAN+rVV10 at one k-point, without spin. A learned potential proposes how the ions follow a strain or a field, and directions in which it slides are pinned. That can leave one cell's modulus a fifth too high. The moduli are Voigt's averages, an upper bound. Neighbours are counted within 0.4 Å of the sum of their covalent radii but not across four-membered rings, and their means are over the atoms. The mean bond length averages each kind of bond's median. The formation energy is from the elements' crystals and molecules, with no correction. The electrons' responses are plain r²SCAN's. The spectrum is of independent electrons on a finer mesh, with the empty bands raised by HSE06's shift. Tauc's line is fitted where α is 100,000 to 400,000 per cm. The index is at 1550 nm, from that spectrum alone. The index leaves out the defects' absorption, below the Tauc gap or under 0.25 eV in r²SCAN. A nearly gapless cell's index can be a fifth from the others'.", "check_against_measurements": {"summary": "Against measurements on chalcogenide films and glasses, this method's mean error, and its root-mean-square error in a change, were: density 3% low and 4% (32 cases, and 1 with no value); Young's modulus 14% low and 20% (32 cases); index 7% high and 11% (18 cases); dielectric constant κ 4% high and 24% (8 cases, and 2 with no value); Tauc gap 22% low and 29% (27 cases). Over amorphous materials of all sorts, they were 1% high and 2% for 50 bond lengths, and 1% high and 13% for 53 coordination numbers. Between like materials the Tauc gap did no better than predicting no change. There were too few cases to judge dielectric constant κ. No formation energy or thermal conductivity was compared.", "properties": {"density": {"bar": "met", "least_change_taken_as_resolved": "10%"}, "Young's modulus": {"bar": "missed, with an error in a change of 20%, against a bar of 13% and 44% for predicting no change", "least_change_taken_as_resolved": "22%"}, "refractive index": {"bar": "missed, with an error in a change of 11%, against a bar of 3.5% and 22% for predicting no change", "least_change_taken_as_resolved": "13%"}, "mean bond length": {"bar": "missed, with an error in a change of 2.7% among films, against a bar of 2% and 22% for predicting no change", "least_change_taken_as_resolved": "4%"}, "mean coordination number": {"bar": "missed, with an error in a change of 13% (15% among films), against a bar of 10% and 69% for predicting no change", "least_change_taken_as_resolved": "17%"}}, "failed": {"Tauc gap, between like materials": "an error in a change of 29%, against a bar of 9% and 24% for predicting no change"}}, "atoms_in_the_cell": {"Ge": 26, "Si": 7, "Te": 67}, "density_g_per_cm3": 5.075, "youngs_modulus_gpa": 18.367, "mean_coordination": 2.74, "mean_bond_length_angstrom": 2.651, "formation_energy_ev_per_atom": 0.052, "bulk_modulus_gpa": 15.524, "shear_modulus_gpa": 7.049, "failures": [], "structure_from_the_learned_potential": {"cubic_cell_side_angstrom": 14.935, "positions_angstrom": {"Ge": [[13.488, 5.772, 8.405], [5.185, 13.821, 6.835], [13.97, 12.376, 5.236], [6.545, 6.793, 3.792], [6.648, 14.459, 10.185], [2.925, 5.385, 3.748], [0.135, 8.81, 11.576], [3.786, 7.637, 12.584], [1.341, 4.421, 5.952], [0.309, 2.876, 11.151], [1.186, 1.926, 14.79], [4.5, 0.031, 0.16], [9.528, 0.767, 3.235], [6.809, 13.679, 12.59], [12.547, 0.752, 10.212], [3.155, 9.002, 5.617], [3.134, 8.093, 1.47], [2.086, 6.463, 9.453], [13.724, 1.436, 14.55], [8.05, 14.129, 14.75], [14.476, 3.229, 2.864], [10.105, 7.642, 10.747], [13.263, 13.838, 11.782], [6.093, 11.593, 6.067], [5.526, 3.389, 6.06], [12.634, 5.966, 13.801]], "Si": [[10.355, 5.995, 1.639], [14.431, 11.94, 8.816], [9.274, 7.159, 13.83], [10.114, 5.372, 7.857], [8.182, 8.81, 7.624], [9.606, 12.887, 11.11], [2.694, 1.505, 5.166]], "Te": [[7.939, 11.35, 12.233], [5.083, 2.551, 14.744], [6.116, 13.387, 1.522], [11.384, 8.388, 13.01], [8.645, 7.856, 1.237], [8.575, 13.264, 8.816], [8.802, 9.227, 5.19], [6.859, 0.97, 6.769], [12.367, 2.334, 1.608], [7.731, 7.204, 11.862], [10.072, 9.647, 9.069], [14.06, 9.477, 9.171], [4.496, 5.208, 11.973], [11.697, 6.912, 6.715], [3.433, 14.058, 4.892], [4.271, 13.382, 13.049], [10.073, 4.752, 3.783], [5.982, 9.926, 8.111], [13.546, 5.153, 4.38], [12.3, 14.249, 5.868], [4.87, 6.164, 1.725], [12.895, 2.684, 12.374], [8.953, 1.452, 0.716], [14.832, 1.517, 8.954], [10.856, 5.14, 10.28], [14.873, 12.637, 2.824], [7.773, 6.31, 7.735], [3.031, 2.639, 7.397], [13.047, 10.955, 1.547], [1.033, 12.457, 6.907], [4.248, 2.817, 3.675], [1.543, 8.236, 3.508], [9.954, 3.032, 6.992], [10.111, 4.772, 14.293], [10.034, 0.133, 12.26], [0.908, 6.831, 7.16], [3.865, 10.386, 0.549], [6.563, 2.148, 10.159], [1.278, 4.176, 1.181], [12.108, 13.082, 8.438], [11.818, 11.684, 11.331], [4.527, 5.6, 9.252], [0.39, 11.012, 13.022], [4.542, 6.504, 5.698], [2.251, 1.775, 12.429], [8.348, 12.087, 4.84], [4.711, 10.591, 4.128], [9.668, 12.168, 0.316], [7.138, 2.256, 12.925], [2.227, 0.051, 1.344], [13.244, 9.93, 5.706], [10.102, 1.761, 9.622], [0.392, 5.504, 11.238], [0.318, 1.185, 4.366], [14.84, 9.229, 0.268], [10.68, 13.383, 2.642], [1.915, 7.045, 14.277], [0.694, 13.101, 10.717], [5.576, 9.169, 13.712], [11.408, 9.71, 3.706], [13.801, 3.523, 6.742], [7.356, 4.18, 3.528], [12.715, 6.79, 1.428], [13.536, 13.846, 14.362], [2.662, 8.863, 10.489], [7.021, 14.806, 3.91], [4.285, 13.669, 9.279]]}}, "structure_relaxed_by_dft": {"cubic_cell_side_angstrom": 15.154, "positions_angstrom": {"Ge": [[13.518, 5.796, 8.472], [5.093, 14.014, 7.031], [14.711, 12.067, 5.486], [6.677, 6.933, 3.751], [6.76, 14.77, 10.442], [3.056, 5.447, 3.715], [0.104, 8.799, 11.996], [3.813, 7.797, 12.74], [1.245, 4.534, 6.003], [0.253, 2.931, 11.317], [1.188, 1.961, 15.007], [4.641, 0.092, 0.212], [9.578, 0.752, 3.302], [6.937, 13.98, 12.834], [12.717, 0.792, 10.429], [3.306, 8.977, 5.651], [3.282, 8.236, 1.468], [1.932, 6.498, 9.629], [13.931, 1.437, 14.794], [8.721, 14.63, 14.542], [14.697, 3.423, 2.836], [10.36, 7.509, 10.711], [13.564, 14.067, 11.949], [6.059, 11.843, 6.122], [5.464, 3.368, 6.259], [12.918, 6.369, 14.111]], "Si": [[10.465, 6.131, 1.59], [14.68, 11.757, 9.12], [9.412, 7.228, 13.911], [10.008, 5.478, 7.796], [8.383, 9.142, 7.802], [9.779, 13.216, 11.283], [2.637, 1.593, 5.239]], "Te": [[8.141, 11.666, 12.438], [5.16, 2.604, 14.866], [6.219, 13.67, 1.531], [11.437, 8.545, 13.074], [8.625, 7.846, 1.086], [8.731, 13.699, 9.017], [8.945, 9.544, 5.364], [6.706, 0.942, 6.963], [12.586, 2.452, 1.613], [7.931, 7.201, 11.921], [10.214, 9.815, 9.346], [13.993, 9.382, 9.699], [4.388, 5.302, 12.181], [11.714, 6.982, 6.769], [3.117, 14.292, 5.283], [4.418, 13.614, 13.343], [10.172, 4.804, 3.692], [6.146, 10.238, 8.22], [13.684, 5.27, 4.423], [13.3, 14.141, 6.002], [4.958, 6.238, 1.707], [13.084, 2.67, 12.574], [9.037, 1.598, 0.839], [15.005, 1.544, 9.148], [11.006, 4.6, 9.981], [0.485, 12.463, 3.081], [7.807, 6.673, 8.042], [2.96, 2.752, 7.49], [13.498, 11.251, 1.817], [1.344, 11.757, 7.375], [4.346, 2.78, 3.794], [1.682, 8.317, 3.523], [9.205, 3.331, 6.738], [10.47, 4.926, 14.442], [10.12, 0.306, 12.399], [0.846, 6.942, 7.298], [4.085, 10.533, 0.535], [6.518, 2.225, 10.41], [1.27, 4.287, 1.087], [12.557, 13.127, 8.525], [11.982, 11.995, 11.507], [4.357, 5.566, 9.455], [0.359, 11.063, 13.38], [4.697, 6.51, 5.679], [2.133, 1.694, 12.603], [8.3, 12.449, 4.885], [4.812, 10.654, 4.178], [9.759, 12.427, 0.354], [7.255, 2.472, 13.069], [2.328, 0.149, 1.35], [13.637, 9.721, 5.772], [10.612, 1.941, 8.816], [0.216, 5.569, 11.457], [0.302, 1.351, 4.264], [15.08, 9.346, 0.452], [10.825, 13.636, 2.634], [1.995, 7.211, 14.509], [0.697, 13.037, 10.977], [5.679, 9.287, 13.835], [11.62, 10.165, 4.021], [13.936, 3.573, 6.786], [7.462, 4.356, 3.357], [12.733, 7.191, 1.522], [13.64, 14.056, 14.566], [2.529, 8.901, 10.66], [6.988, 15.015, 3.881], [4.407, 13.893, 9.567]]}}, "run_times": ["melt and quench on a learned NEP in LAMMPS, and an anneal on PET-MAD-S 1.6, 6 runs (100 atoms): 783 to 1,145 s each on 4 vCPUs (AMD EPYC, Intel Xeon).", "r²SCAN+rVV10 relaxation in VASP, 6 runs (100 atoms): 620 to 1,574 s each on 16 vCPUs (AMD EPYC, Intel Xeon).", "r²SCAN response to a field in VASP, 2 runs (100 atoms): 1,472 to 2,142 s each on 16 vCPUs (AMD EPYC, Intel Xeon).", "r²SCAN+rVV10 force constants in VASP, 2 runs (100 atoms): 478 to 534 s each on 16 vCPUs (AMD EPYC).", "r²SCAN+rVV10 elastic constants in VASP, 6 runs (100 atoms): 1,007 to 1,399 s each on 16 vCPUs (AMD EPYC, Intel Xeon).", "HSE06 levels in VASP, 4 runs (100 atoms): 198 to 309 s each on 16 vCPUs (AMD EPYC, Intel Xeon).", "r²SCAN optical spectrum in VASP, 4 runs (100 atoms): 424 to 937 s each on 16 vCPUs (AMD EPYC, Intel Xeon).", "r²SCAN response to a field in VASP, with no result, 2 runs: 73 to 139 s each on 16 vCPUs (AMD EPYC, Intel Xeon)."]}